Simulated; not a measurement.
{"formula": "Rb2Na4Co2O5", "space_group": "P4_2/mnm", "property": "lattice thermal conductivity", "of": {"temperature_K": 600}, "method": {"name": "the phonons' Boltzmann equation by relaxation times, with three-phonon and isotope scattering but none by spins, and wave-like tunnelling between branches, on forces from r²SCAN+U", "program": "The DFT code and phono3py 4.13, with our own scripts for the force constants", "known_error": "In our tests near 300 K, some in PBEsol, crystals that were too anharmonic for this method or had imaginary modes came out at 0.3 to 4 times the measured value."}, "notes": ["An element's sites are numbered in the order in which the structure lists them.", "Wavevectors q are in the reciprocal axes of the conventional cell.", "The remaining notes are on the crystal's structure and ground state.", "In our tests on oxides, the gap in r²SCAN with a U missed measured ones by 0.5 eV on average, and was about as often too wide as too narrow.", "r²SCAN+U can choose the wrong magnetic order, or give one to a crystal that really has none."], "caution": "Some of these results are doubtful; see the notes after them.", "values": {"conductivity_W_per_m_K": null}, "structure": {"cell": {"a": 6.44, "c": 10.134}, "sites": [["Rb", "4f", 0.304, 0.304, 0], ["Na", "4d", 0, 0.5, 0.25], ["Na", "4e", 0, 0, 0.2234], ["Co", "4g", 0.2098, 0.7902, 0], ["O", "2a", 0, 0, 0], ["O", "8j", 0.2213, 0.2213, 0.3322]], "relaxed_in": "r²SCAN+U (U = 2.3 eV on Co)", "starting_structure": "a measured one from the Crystallography Open Database"}, "ground_state": {"method": "r²SCAN+U", "program": "dft", "energy_above_hull_meV_per_atom": 0, "magnetic_order": "antiferromagnetic"}, "notes_on_the_results": {"notes": ["The conductivity isn't settled, since the fitted force constants give imaginary phonons, among them one of 9i cm⁻¹ at q = (1/12, 1/12, 0) (in the Brillouin zone of P4_2/mnm), moving the atoms mostly along c, with 55% of its kinetic energy on Rb, 18% on Co, 14% on O (13% on O2) and 13% on Na, which may be the fit's error or a real instability.", "With the imaginary modes simply left out, phono3py gives 0.77 W/(m K) at 600 K, as a mean over directions, with principal values from 0.69 to 0.94. That is by relaxation times and tunnelling, and without four-phonon scattering. It may be far off, and counts as no value. In our test in DFT, five real crystals with modes of up to 110i cm⁻¹ came out at 0.3 to 1.9 times their measured conductivities.", "The forces are those of the antiferromagnetic state that was calculated, at 0 K. Its spins or orbitals then have less symmetry than the crystal, so the fit averages the force constants over their domains, and misses the harmonic forces by 0.4%. Heat that the spins carry is left out, and so is their scattering of phonons. That scattering would lower the lattice's part, above all where the spins are disordered. In our test at 300 K, MnF₂, MnO and MnTe, and NiO and Fe₂O₃ with a U, came out at 0.7 to 1.4 times their measured conductivities, but Cr₂O₃ at 3.4 times.", "In its harmonic spectrum, by frozen waves, a mode at Γ or on the zone's boundary is too soft, beside the calculation's noise, to be sure of its frequency or that it's real."]}, "run_times": {"this_property": ["Drawing of randomly displaced supercells: 2 s on 4 vCPUs (AMD EPYC).", "r²SCAN+U single point, 58 runs (spin-polarised): from 23 s (78 atoms, 2 k-points) to 2.9 min (130 atoms, 6 k-points) on 16 vCPUs (AMD EPYC), summing to 60 min.", "PBEsol+U single point, 2 runs (26 atoms, 36 k-points, spin-polarised): 33 to 38 s each on 4 vCPUs (AMD EPYC).", "PBEsol+U single point (26 atoms, 96 k-points, spin-polarised): 23 s on 16 vCPUs (AMD EPYC).", "PBEsol+U search for the lowest filling of the orbitals (26 atoms, 8 k-points, spin-polarised, light settings): 51 s on 4 vCPUs (AMD EPYC).", "PBEsol+U relaxation (26 atoms, 36 k-points, spin-polarised, 6 steps): 28 s on 16 vCPUs (AMD EPYC).", "PBEsol+U single point with band energies, 2 runs (26 atoms, 96 k-points, spin-polarised): 26 s (bands at 5 k-points) and 34 s (bands at 38 k-points) on 16 vCPUs (AMD EPYC).", "PBEsol+U DFPT permittivity and Born charges with their ground state (26 atoms, 36 k-points, further k-points of its own for the field's response, spin-polarised): 1.8 min on 16 vCPUs (AMD EPYC).", "phono3py, harmonic phonons, after a fit of force constants to given forces (26 atoms, 245 q-points): 62 s on 16 vCPUs (Intel Xeon).", "phono3py, phonon Boltzmann transport by relaxation times with three-phonon scattering, after a fit of force constants to given forces (26 atoms, 245 q-points): 4.0 min on 16 vCPUs (AMD EPYC).", "Together these used 18 vCPU-hours."]}}